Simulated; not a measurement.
{"formula": "La2AuGaAl6", "space_group": "P4mm", "property": "surface energy and work function", "of": {"face": "(1 1 2)", "terminations": ["2 Al, with La2Al4 at 0.58 Å beneath it as cut", "AuGa, with La2Al4 at 0.65 Å beneath it as cut"]}, "method": {"name": "r²SCAN on a slab", "program": "dft", "known_error": "In our r²SCAN tests, work functions were 0.2 eV too low on average and up to 0.7 (37 faces of 16 crystals), and five elements' mean surface energies within 21% of measurement; compounds' are untested."}, "notes": ["The surface stress is rough: in our test on one face of a metal, it went from 0.8 to 1.9 N/m with the mesh and the thickness.", "The cut breaks 15.5 La–Al (3.28 to 3.52 Å), 10.3 Al–Al (2.67 to 3.08 Å), 2.6 Au–Al (2.58 Å), 2.6 Ga–Al (2.62 Å), 2.6 La–Au (3.37 Å) and 2.6 La–Ga (3.33 Å) bonds per nm², for the two new faces together.", "The slab's two sides differ, so its energy and stress are their means, and any pair of numbers is in the order of the terminations.", "The slab is bare and stoichiometric. A learned potential (PET-OMat) chose its cut and starting positions, from which r²SCAN relaxed it, with its middle held. A reconstruction may have been missed, and no other thickness was tried.", "The values leave out spin–orbit coupling."], "structure": {"cell": {"a": 4.352, "c": 10.964}, "sites": [["La", "1a", 0, 0, 0], ["La", "1b", 0.5, 0.5, 0.4956], ["Au", "1a", 0, 0, 0.6219], ["Ga", "1b", 0.5, 0.5, 0.1172], ["Al", "1a", 0, 0, 0.3924], ["Al", "1b", 0.5, 0.5, 0.8889], ["Al", "2c", 0.5, 0, 0.2505], ["Al", "2c", 0.5, 0, 0.7477]], "relaxed_in": "r²SCAN", "starting_structure": "a guess, made by putting other elements into another crystal's structure, and relaxing or resizing it with learned potentials", "slab": {"atoms": 40, "thickness_A": 10.7, "surface_cell": {"a": 6.15, "b": 12.57, "gamma": 90.0}}}, "values": {"mean_surface_energy_J_per_m2": 1.02, "work_function_eV": [4.03, 3.96], "mean_tensile_surface_stress_averaged_over_directions_N_per_m": 1.6, "outer_atoms_move_out_from_slab_middle_A": [{"Al": {"least": -0.02, "greatest": 0.12}}, {"Ga": -0.05, "Au": -0.34}]}, "ground_state": {"method": "r²SCAN", "program": "dft", "energy_above_hull_meV_per_atom": 0, "magnetic_order": "none"}, "run_times": {"this_property": ["The learned potential PET-OMat, first guess at the structure, which DFT may not use (10 atoms): 18 s on 4 vCPUs (AMD EPYC).", "The learned potential PET-OMat, screening and relaxations of candidate slabs, 3 runs (at most 112 atoms): from 29 s (1 face) to 3.5 min (12 faces) on 16 vCPUs (AMD EPYC), summing to 4.7 min.", "r²SCAN relaxation in a fixed cell, 4 runs (cell with vacuum): from 8 s (10 atoms, 81 k-points, 4 steps) to 78 s (30 atoms, 36 k-points, 6 steps) on 16 vCPUs, summing to 2.4 min.", "r²SCAN single point, 7 runs: from 13 s (10 atoms, 975 k-points) to 75 s (40 atoms, 45 k-points, cell with vacuum) on 16 vCPUs, summing to 4.6 min.", "r²SCAN single point (10 atoms, 169 k-points, cell with vacuum): 43 s on 4 vCPUs (Intel Xeon).", "Together these used 3.2 vCPU-hours.", "These runs were for 4 cuts of its faces together."]}}